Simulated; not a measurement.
{"formula": "Li2MoO3(TeO3)", "space_group": "P2_1/c", "property": "each d shell's own U and V, and the gap and moments with them", "method": {"name": "linear response for U and V, starting from the crystal as relaxed in r²SCAN", "program": "dft", "settings": {"element": "Mo"}, "run_in": "PBEsol+U+V", "as_run": ["The DFT code calculated U and V by linear response in PBEsol, without spin and with no atom moved, and repeated that until they were self-consistent."], "by_quantity": ["band gap: PBEsol with its own U and V"], "in_general": "U, the repulsion within a d shell, and V, that with the ligands' p shells, come from their occupations' response to shifted levels, self-consistently in PBEsol, on the ground state's structure and magnetic order. A U belongs to its functional and orbitals, here the 2+ ions'. Gaps missed measured ones by 0.7 eV on average. A 3d oxide's valence top can be falsely O p, as in LiCoO₂. The DFT code calculates the states, their responses and each U and V. Our own scripts take means, gaps and orbitals' shares from its outputs, and the middle of any V that it gives only as a range.", "caveats": ["U and V are calculated, but the orbitals on which they act were chosen here partly for giving gaps nearer to some measured ones, perhaps including this crystal's."]}, "notes": ["The DFT code calculated U and V by linear response in PBEsol, without spin and with no atom moved, and repeated that until they were self-consistent."], "values": {"mean_U_by_linear_response_in_eV": 4.21, "mean_V_to_the_ligands_by_linear_response_in_eV": 0.99, "band_gap_by_PBEsol+U+V_in_eV": 3.64, "largest_moment_of_an_atom_by_PBEsol+U+V_in_μB": 0, "d_share_of_the_valence-band_top_by_PBEsol+U+V_in_%": 0}, "structure": {"cell": {"a": 5.378, "b": 13.071, "c": 8.437, "beta": 124.49}, "sites": [["Li", "4e", 0.0335, 0.0685, 0.2348], ["Li", "4e", 0.2606, 0.1458, 0.0169], ["Mo", "4e", 0.4736, 0.0892, 0.7545], ["Te", "4e", 0.1845, 0.7081, 0.9351], ["O", "4e", 0.1661, 0.055, 0.7675], ["O", "4e", 0.1943, 0.691, 0.71], ["O", "4e", 0.2179, 0.2495, 0.6908], ["O", "4e", 0.3025, 0.0209, 0.1627], ["O", "4e", 0.3107, 0.091, 0.5078], ["O", "4e", 0.3329, 0.6553, 0.4652]], "relaxed_in": "r²SCAN", "starting_structure": "a measured one from the Crystallography Open Database"}, "notes_on_the_results": {"notes": ["U: Mo 4.21 eV. V: Mo–O 1.10 to 1.29 eV at 1.74 Å and 0.50 eV at 2.39 Å, with 0.86 to 1.24 eV at lengths between.", "Raising the d levels of one Mo atom drives electrons out of its shell at 0.461 per eV with the potential held, and at 0.158 once the other electrons have responded. U is roughly the difference of those two rates' reciprocals.", "Occupations of the natural d orbitals, out of 1: Mo, 3.81 electrons, 0.41 × 2, 0.37 × 2, 0.35 of each spin.", "Band gap: U and V give 3.64 eV, the same U alone gives 3.21 eV, and plain PBEsol gives 3.05 eV.", "Within 0.3 eV of the k-mesh's band edges, the valence band is 72% O p, 12% Te p and 16% other orbitals, and the conduction band 51% Mo d, 26% O p and 15% Te p. Here d is counted on the 2+ ions' orbitals, and the other orbitals are all the rest, such as s bands and the other cations' empty shells."]}, "run_times": {"this_calculation": ["PBEsol+U+V self-consistent Hubbard parameters by DFPT with ground states and bands (40 atoms, 4 k-points, 4-point q-mesh): 14 min on 32 vCPUs (AMD EPYC)."]}}